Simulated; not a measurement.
{"series": "on several surfaces: ZrI₄ binds at X–H and loses I as HI", "what_changes": "the surface", "about": "These values are gathered from the members' own records, and the series may have further members that aren't given here. A pair of members is compared in the methods that have both. The methods disagree on it if two put it in opposite orders, each by more than any stated margin, and it's otherwise too close to tell if one is within that margin. Signs are counted likewise. A percentage is null where the mean size is within the margin. Agreement between methods doesn't show that they're right.", "quantities": [{"quantity": "the barrier from the lowest earlier minimum on the surface to the saddle, in eV", "methods_and_checks": [{"for": ["Si(100)-(2×1), with one H on each dimer atom"], "about": "Plane-wave PAW DFT on slabs in VASP 6.6.1, with no zero-point terms. A learned potential proposed the structures, r²SCAN+rVV10 converged them, and any other method is a single point on those. This sort of step hasn't been checked against measurements. Where 17 of our saddles' energies from the gas were set against experiments, mostly for small molecules on silicon and metals, r²SCAN+rVV10 was off by 0.38 eV on average (70% of their mean size), and too low in 16. On the same structures the error was 0.30 eV (55%) in rev-vdW-DF2, 0.28 eV (51%) in RPBE. These checks, and any counts of repeated searches, are from calculations in our DFT code, another code. On our DFT code's structures for 81 cases, VASP's barriers and energies differed from that code's by a mean 0.016 eV in r²SCAN+rVV10 (1.4% of their mean size), by 0.009 eV or less in HSE06-D3(BJ) and RPBE (under 1%), and by 0.031 eV in rev-vdW-DF2 (3%). In the 38 quickest of 64 cases that were repeated whole, r²SCAN+rVV10's values differed by a median 0.013 eV (1%). But three of those searches ended with another path or site, and had values up to fourfold, or 1.5 eV, apart. RPBE has no dispersion term, so can put a state that dispersion binds, as it does a large adsorbed molecule, far too high. The methods' agreement is therefore also counted without it. A value “on a cluster” is a hybrid's on the slab, corrected to the named method on a cluster that is cut from it, and so isn't independent of that hybrid's."}, {"for": ["hydroxylated monoclinic HfO₂(-111), with 2.3 terminal OH and 2.3 bridging OH per nm²", "hydroxylated monoclinic ZrO₂(-111), with 4.5 bridging OH per nm²", "hydroxylated α-Al₂O₃(0001), with 15.3 bridging OH per nm²", "β-Si₃N₄(0001) with 6.0 NH₂ and 6.0 NH per nm²"], "about": "Plane-wave PAW DFT on slabs in VASP 6.6.1, with no zero-point terms. A learned potential proposed the structures, r²SCAN+rVV10 converged them, and any other method is a single point on those. This sort of step missed our check against measurements. Against 4 measured apparent activation energies, of silanes with silica's OH and of water with Al–CH₃, with zero-point terms added, r²SCAN+rVV10 was off by 0.27 eV on average (31% of their mean size), and too low in 2. On the same structures the error was 0.26 eV (30%) in HSE06-D3(BJ), 0.28 eV (33%) in rev-vdW-DF2, 0.48 eV (56%) in RPBE. Of 5 differences over 0.3 eV between those cases, r²SCAN+rVV10 had the right sign in 3, and was off by 0.45 eV (55%) on average. One reference was measured in supercritical CO₂, and one is our slope through two measured rates. No barrier of a metal precursor, or on a nitride, was checked. As a rough test of energies, one molecule's ligand exchanges in r²SCAN+rVV10 released this share of a whole cycle's measured heat, which includes the film's condensation: 72% for Al₂O₃. These checks, and any counts of repeated searches, are from calculations in our DFT code, another code. On our DFT code's structures for 81 cases, VASP's barriers and energies differed from that code's by a mean 0.016 eV in r²SCAN+rVV10 (1.4% of their mean size), by 0.009 eV or less in HSE06-D3(BJ) and RPBE (under 1%), and by 0.031 eV in rev-vdW-DF2 (3%). In the 38 quickest of 64 cases that were repeated whole, r²SCAN+rVV10's values differed by a median 0.013 eV (1%). But three of those searches ended with another path or site, and had values up to fourfold, or 1.5 eV, apart. RPBE has no dispersion term, so can put a state that dispersion binds, as it does a large adsorbed molecule, far too high. The methods' agreement is therefore also counted without it."}, {"for": ["α-cristobalite SiO₂(101) with 4.9 single silanols per nm²"], "about": "Plane-wave PAW DFT on slabs in VASP 6.6.1, with no zero-point terms. A learned potential proposed the structures, r²SCAN+rVV10 converged them, and any other method is a single point on those. This sort of step missed our check against measurements. Against 4 measured apparent activation energies, of silanes with silica's OH and of water with Al–CH₃, with zero-point terms added, r²SCAN+rVV10 was off by 0.27 eV on average (31% of their mean size), and too low in 2. On the same structures the error was 0.26 eV (30%) in HSE06-D3(BJ), 0.28 eV (33%) in rev-vdW-DF2, 0.48 eV (56%) in RPBE. Of 5 differences over 0.3 eV between those cases, r²SCAN+rVV10 had the right sign in 3, and was off by 0.45 eV (55%) on average. One reference was measured in supercritical CO₂, and one is our slope through two measured rates. No barrier of a metal precursor, or on a nitride, was checked. As a rough test of energies, one molecule's ligand exchanges in r²SCAN+rVV10 released this share of a whole cycle's measured heat, which includes the film's condensation: 72% for Al₂O₃. These checks, and any counts of repeated searches, are from calculations in our DFT code, another code. On our DFT code's structures for 81 cases, VASP's barriers and energies differed from that code's by a mean 0.016 eV in r²SCAN+rVV10 (1.4% of their mean size), by 0.009 eV or less in HSE06-D3(BJ) and RPBE (under 1%), and by 0.031 eV in rev-vdW-DF2 (3%). In the 38 quickest of 64 cases that were repeated whole, r²SCAN+rVV10's values differed by a median 0.013 eV (1%). But three of those searches ended with another path or site, and had values up to fourfold, or 1.5 eV, apart. RPBE has no dispersion term, so can put a state that dispersion binds, as it does a large adsorbed molecule, far too high. The methods' agreement is therefore also counted without it. A value “on a cluster” is a hybrid's on the slab, corrected to the named method on a cluster that is cut from it, and so isn't independent of that hybrid's."}], "members": [{"member": "Si(100)-(2×1), with one H on each dimer atom", "r²SCAN+rVV10": 1.68, "HSE06-D3(BJ)": 1.49, "rev-vdW-DF2": 1.52, "RPBE": 2.12, "ωB97M-V on a cluster": 1.91}, {"member": "hydroxylated monoclinic HfO₂(-111), with 2.3 terminal OH and 2.3 bridging OH per nm²", "note": "Its value was withheld."}, {"member": "hydroxylated monoclinic ZrO₂(-111), with 4.5 bridging OH per nm²", "note": "Its own record lists a doubt. Its saddle is very loose, or another motion's.", "r²SCAN+rVV10": 0.94, "HSE06-D3(BJ)": 1.17, "rev-vdW-DF2": 0.84, "RPBE": 0.82}, {"member": "hydroxylated α-Al₂O₃(0001), with 15.3 bridging OH per nm²", "note": "Its value was withheld."}, {"member": "α-cristobalite SiO₂(101) with 4.9 single silanols per nm²", "note": "Its own record lists a doubt.", "r²SCAN+rVV10": 0.52, "HSE06-D3(BJ)": 0.52, "rev-vdW-DF2": 0.5, "RPBE": 0.89, "ωB97M-V on a cluster": 0.52}, {"member": "β-Si₃N₄(0001) with 6.0 NH₂ and 6.0 NH per nm²", "note": "Its own record lists a doubt. Its largest rise ends at a product far above its lowest.", "r²SCAN+rVV10": 0.76, "HSE06-D3(BJ)": 0.8, "rev-vdW-DF2": 0.74, "RPBE": 0.94}], "agreement": {"margin": 0.03, "all methods but RPBE and ωB97M-V on a cluster": {"on_each_member's_sign": {"agree": 4, "disagree": 0}, "on_each_pair's_order": {"agree": 6, "disagree": 0}}, "all methods": {"on_each_member's_sign": {"agree": 4, "disagree": 0}, "on_each_pair's_order": {"agree": 4, "disagree": 2}}, "HSE06-D3(BJ) against r²SCAN+rVV10": {"on_each_member's_sign": {"agree": 4, "disagree": 0}, "on_each_pair's_order": {"agree": 6, "disagree": 0}, "mean_difference": 0.02, "mean_absolute_difference_as_percent_of_the_mean_size": 11.8, "mean_absolute_difference_in_changes_between_members_as_percent_of_their_mean_size": 35.5}, "rev-vdW-DF2 against r²SCAN+rVV10": {"on_each_member's_sign": {"agree": 4, "disagree": 0}, "on_each_pair's_order": {"agree": 6, "disagree": 0}, "mean_difference": -0.075, "mean_absolute_difference_as_percent_of_the_mean_size": 7.7, "mean_absolute_difference_in_changes_between_members_as_percent_of_their_mean_size": 13.7}, "RPBE against r²SCAN+rVV10": {"on_each_member's_sign": {"agree": 4, "disagree": 0}, "on_each_pair's_order": {"agree": 4, "disagree": 2}, "mean_difference": 0.218, "mean_absolute_difference_as_percent_of_the_mean_size": 28.5, "mean_absolute_difference_in_changes_between_members_as_percent_of_their_mean_size": 51.1}, "ωB97M-V on a cluster against r²SCAN+rVV10": {"on_each_member's_sign": {"agree": 2, "disagree": 0}, "on_each_pair's_order": {"agree": 1, "disagree": 0}, "mean_difference": 0.115, "mean_absolute_difference_as_percent_of_the_mean_size": 10.5, "mean_absolute_difference_in_changes_between_members_as_percent_of_their_mean_size": 19.8}}}, {"quantity": "the largest rise on the whole way from the reactants to the products, any desorption included, in eV", "methods_and_checks": [{"for": ["Si(100)-(2×1), with one H on each dimer atom"], "about": "Plane-wave PAW DFT on slabs in VASP 6.6.1, with no zero-point terms. A learned potential proposed the structures, r²SCAN+rVV10 converged them, and any other method is a single point on those. This sort of step hasn't been checked against measurements. Where 17 of our saddles' energies from the gas were set against experiments, mostly for small molecules on silicon and metals, r²SCAN+rVV10 was off by 0.38 eV on average (70% of their mean size), and too low in 16. On the same structures the error was 0.30 eV (55%) in rev-vdW-DF2, 0.28 eV (51%) in RPBE. These checks, and any counts of repeated searches, are from calculations in our DFT code, another code. On our DFT code's structures for 81 cases, VASP's barriers and energies differed from that code's by a mean 0.016 eV in r²SCAN+rVV10 (1.4% of their mean size), by 0.009 eV or less in HSE06-D3(BJ) and RPBE (under 1%), and by 0.031 eV in rev-vdW-DF2 (3%). In the 38 quickest of 64 cases that were repeated whole, r²SCAN+rVV10's values differed by a median 0.013 eV (1%). But three of those searches ended with another path or site, and had values up to fourfold, or 1.5 eV, apart. RPBE has no dispersion term, so can put a state that dispersion binds, as it does a large adsorbed molecule, far too high. The methods' agreement is therefore also counted without it. A value “on a cluster” is a hybrid's on the slab, corrected to the named method on a cluster that is cut from it, and so isn't independent of that hybrid's."}, {"for": ["hydroxylated monoclinic HfO₂(-111), with 2.3 terminal OH and 2.3 bridging OH per nm²", "hydroxylated monoclinic ZrO₂(-111), with 4.5 bridging OH per nm²", "hydroxylated α-Al₂O₃(0001), with 15.3 bridging OH per nm²", "β-Si₃N₄(0001) with 6.0 NH₂ and 6.0 NH per nm²"], "about": "Plane-wave PAW DFT on slabs in VASP 6.6.1, with no zero-point terms. A learned potential proposed the structures, r²SCAN+rVV10 converged them, and any other method is a single point on those. This sort of step missed our check against measurements. Against 4 measured apparent activation energies, of silanes with silica's OH and of water with Al–CH₃, with zero-point terms added, r²SCAN+rVV10 was off by 0.27 eV on average (31% of their mean size), and too low in 2. On the same structures the error was 0.26 eV (30%) in HSE06-D3(BJ), 0.28 eV (33%) in rev-vdW-DF2, 0.48 eV (56%) in RPBE. Of 5 differences over 0.3 eV between those cases, r²SCAN+rVV10 had the right sign in 3, and was off by 0.45 eV (55%) on average. One reference was measured in supercritical CO₂, and one is our slope through two measured rates. No barrier of a metal precursor, or on a nitride, was checked. As a rough test of energies, one molecule's ligand exchanges in r²SCAN+rVV10 released this share of a whole cycle's measured heat, which includes the film's condensation: 72% for Al₂O₃. These checks, and any counts of repeated searches, are from calculations in our DFT code, another code. On our DFT code's structures for 81 cases, VASP's barriers and energies differed from that code's by a mean 0.016 eV in r²SCAN+rVV10 (1.4% of their mean size), by 0.009 eV or less in HSE06-D3(BJ) and RPBE (under 1%), and by 0.031 eV in rev-vdW-DF2 (3%). In the 38 quickest of 64 cases that were repeated whole, r²SCAN+rVV10's values differed by a median 0.013 eV (1%). But three of those searches ended with another path or site, and had values up to fourfold, or 1.5 eV, apart. RPBE has no dispersion term, so can put a state that dispersion binds, as it does a large adsorbed molecule, far too high. The methods' agreement is therefore also counted without it."}, {"for": ["α-cristobalite SiO₂(101) with 4.9 single silanols per nm²"], "about": "Plane-wave PAW DFT on slabs in VASP 6.6.1, with no zero-point terms. A learned potential proposed the structures, r²SCAN+rVV10 converged them, and any other method is a single point on those. This sort of step missed our check against measurements. Against 4 measured apparent activation energies, of silanes with silica's OH and of water with Al–CH₃, with zero-point terms added, r²SCAN+rVV10 was off by 0.27 eV on average (31% of their mean size), and too low in 2. On the same structures the error was 0.26 eV (30%) in HSE06-D3(BJ), 0.28 eV (33%) in rev-vdW-DF2, 0.48 eV (56%) in RPBE. Of 5 differences over 0.3 eV between those cases, r²SCAN+rVV10 had the right sign in 3, and was off by 0.45 eV (55%) on average. One reference was measured in supercritical CO₂, and one is our slope through two measured rates. No barrier of a metal precursor, or on a nitride, was checked. As a rough test of energies, one molecule's ligand exchanges in r²SCAN+rVV10 released this share of a whole cycle's measured heat, which includes the film's condensation: 72% for Al₂O₃. These checks, and any counts of repeated searches, are from calculations in our DFT code, another code. On our DFT code's structures for 81 cases, VASP's barriers and energies differed from that code's by a mean 0.016 eV in r²SCAN+rVV10 (1.4% of their mean size), by 0.009 eV or less in HSE06-D3(BJ) and RPBE (under 1%), and by 0.031 eV in rev-vdW-DF2 (3%). In the 38 quickest of 64 cases that were repeated whole, r²SCAN+rVV10's values differed by a median 0.013 eV (1%). But three of those searches ended with another path or site, and had values up to fourfold, or 1.5 eV, apart. RPBE has no dispersion term, so can put a state that dispersion binds, as it does a large adsorbed molecule, far too high. The methods' agreement is therefore also counted without it. A value “on a cluster” is a hybrid's on the slab, corrected to the named method on a cluster that is cut from it, and so isn't independent of that hybrid's."}], "members": [{"member": "Si(100)-(2×1), with one H on each dimer atom", "r²SCAN+rVV10": 1.71, "HSE06-D3(BJ)": 1.66, "rev-vdW-DF2": 1.65, "RPBE": 2.47, "ωB97M-V on a cluster": 1.91}, {"member": "hydroxylated monoclinic HfO₂(-111), with 2.3 terminal OH and 2.3 bridging OH per nm²", "note": "Its value was withheld."}, {"member": "hydroxylated monoclinic ZrO₂(-111), with 4.5 bridging OH per nm²", "note": "Its own record lists a doubt.", "r²SCAN+rVV10": 1.19, "HSE06-D3(BJ)": 1.58, "rev-vdW-DF2": 1.05, "RPBE": 0.82}, {"member": "hydroxylated α-Al₂O₃(0001), with 15.3 bridging OH per nm²", "note": "Its value was withheld."}, {"member": "α-cristobalite SiO₂(101) with 4.9 single silanols per nm²", "note": "Its own record lists a doubt.", "r²SCAN+rVV10": 0.52, "HSE06-D3(BJ)": 0.63, "rev-vdW-DF2": 0.5, "RPBE": 1.06, "ωB97M-V on a cluster": 0.52}, {"member": "β-Si₃N₄(0001) with 6.0 NH₂ and 6.0 NH per nm²", "note": "Its own record lists a doubt. Its largest rise ends at a product far above its lowest.", "r²SCAN+rVV10": 1.06, "HSE06-D3(BJ)": 1.19, "rev-vdW-DF2": 1.06, "RPBE": 1.32}], "agreement": {"margin": 0.03, "all methods but RPBE and ωB97M-V on a cluster": {"on_each_member's_sign": {"agree": 4, "disagree": 0}, "on_each_pair's_order": {"agree": 5, "disagree": 0, "too_close_to_tell": 1}}, "all methods": {"on_each_member's_sign": {"agree": 4, "disagree": 0}, "on_each_pair's_order": {"agree": 4, "disagree": 2}}, "HSE06-D3(BJ) against r²SCAN+rVV10": {"on_each_member's_sign": {"agree": 4, "disagree": 0}, "on_each_pair's_order": {"agree": 6, "disagree": 0}, "mean_difference": 0.145, "mean_absolute_difference_as_percent_of_the_mean_size": 15.2, "mean_absolute_difference_in_changes_between_members_as_percent_of_their_mean_size": 36.2}, "rev-vdW-DF2 against r²SCAN+rVV10": {"on_each_member's_sign": {"agree": 4, "disagree": 0}, "on_each_pair's_order": {"agree": 5, "disagree": 0, "too_close_to_tell": 1}, "mean_difference": -0.055, "mean_absolute_difference_as_percent_of_the_mean_size": 4.9, "mean_absolute_difference_in_changes_between_members_as_percent_of_their_mean_size": 12.4}, "RPBE against r²SCAN+rVV10": {"on_each_member's_sign": {"agree": 4, "disagree": 0}, "on_each_pair's_order": {"agree": 4, "disagree": 2}, "mean_difference": 0.298, "mean_absolute_difference_as_percent_of_the_mean_size": 43.1, "mean_absolute_difference_in_changes_between_members_as_percent_of_their_mean_size": 99.2}, "ωB97M-V on a cluster against r²SCAN+rVV10": {"on_each_member's_sign": {"agree": 2, "disagree": 0}, "on_each_pair's_order": {"agree": 1, "disagree": 0}, "mean_difference": 0.1, "mean_absolute_difference_as_percent_of_the_mean_size": 9.0, "mean_absolute_difference_in_changes_between_members_as_percent_of_their_mean_size": 16.8}}}, {"quantity": "the saddle's energy from the gas, in eV", "methods_and_checks": [{"for": ["Si(100)-(2×1), with one H on each dimer atom"], "about": "Plane-wave PAW DFT on slabs in VASP 6.6.1, with no zero-point terms. A learned potential proposed the structures, r²SCAN+rVV10 converged them, and any other method is a single point on those. This sort of step hasn't been checked against measurements. Where 17 of our saddles' energies from the gas were set against experiments, mostly for small molecules on silicon and metals, r²SCAN+rVV10 was off by 0.38 eV on average (70% of their mean size), and too low in 16. On the same structures the error was 0.30 eV (55%) in rev-vdW-DF2, 0.28 eV (51%) in RPBE. These checks, and any counts of repeated searches, are from calculations in our DFT code, another code. On our DFT code's structures for 81 cases, VASP's barriers and energies differed from that code's by a mean 0.016 eV in r²SCAN+rVV10 (1.4% of their mean size), by 0.009 eV or less in HSE06-D3(BJ) and RPBE (under 1%), and by 0.031 eV in rev-vdW-DF2 (3%). In the 38 quickest of 64 cases that were repeated whole, r²SCAN+rVV10's values differed by a median 0.013 eV (1%). But three of those searches ended with another path or site, and had values up to fourfold, or 1.5 eV, apart. RPBE has no dispersion term, so can put a state that dispersion binds, as it does a large adsorbed molecule, far too high. The methods' agreement is therefore also counted without it. A value “on a cluster” is a hybrid's on the slab, corrected to the named method on a cluster that is cut from it, and so isn't independent of that hybrid's."}, {"for": ["hydroxylated monoclinic HfO₂(-111), with 2.3 terminal OH and 2.3 bridging OH per nm²", "hydroxylated monoclinic ZrO₂(-111), with 4.5 bridging OH per nm²", "hydroxylated α-Al₂O₃(0001), with 15.3 bridging OH per nm²", "β-Si₃N₄(0001) with 6.0 NH₂ and 6.0 NH per nm²"], "about": "Plane-wave PAW DFT on slabs in VASP 6.6.1, with no zero-point terms. A learned potential proposed the structures, r²SCAN+rVV10 converged them, and any other method is a single point on those. This sort of step missed our check against measurements. Against 4 measured apparent activation energies, of silanes with silica's OH and of water with Al–CH₃, with zero-point terms added, r²SCAN+rVV10 was off by 0.27 eV on average (31% of their mean size), and too low in 2. On the same structures the error was 0.26 eV (30%) in HSE06-D3(BJ), 0.28 eV (33%) in rev-vdW-DF2, 0.48 eV (56%) in RPBE. Of 5 differences over 0.3 eV between those cases, r²SCAN+rVV10 had the right sign in 3, and was off by 0.45 eV (55%) on average. One reference was measured in supercritical CO₂, and one is our slope through two measured rates. No barrier of a metal precursor, or on a nitride, was checked. As a rough test of energies, one molecule's ligand exchanges in r²SCAN+rVV10 released this share of a whole cycle's measured heat, which includes the film's condensation: 72% for Al₂O₃. These checks, and any counts of repeated searches, are from calculations in our DFT code, another code. On our DFT code's structures for 81 cases, VASP's barriers and energies differed from that code's by a mean 0.016 eV in r²SCAN+rVV10 (1.4% of their mean size), by 0.009 eV or less in HSE06-D3(BJ) and RPBE (under 1%), and by 0.031 eV in rev-vdW-DF2 (3%). In the 38 quickest of 64 cases that were repeated whole, r²SCAN+rVV10's values differed by a median 0.013 eV (1%). But three of those searches ended with another path or site, and had values up to fourfold, or 1.5 eV, apart. RPBE has no dispersion term, so can put a state that dispersion binds, as it does a large adsorbed molecule, far too high. The methods' agreement is therefore also counted without it."}, {"for": ["α-cristobalite SiO₂(101) with 4.9 single silanols per nm²"], "about": "Plane-wave PAW DFT on slabs in VASP 6.6.1, with no zero-point terms. A learned potential proposed the structures, r²SCAN+rVV10 converged them, and any other method is a single point on those. This sort of step missed our check against measurements. Against 4 measured apparent activation energies, of silanes with silica's OH and of water with Al–CH₃, with zero-point terms added, r²SCAN+rVV10 was off by 0.27 eV on average (31% of their mean size), and too low in 2. On the same structures the error was 0.26 eV (30%) in HSE06-D3(BJ), 0.28 eV (33%) in rev-vdW-DF2, 0.48 eV (56%) in RPBE. Of 5 differences over 0.3 eV between those cases, r²SCAN+rVV10 had the right sign in 3, and was off by 0.45 eV (55%) on average. One reference was measured in supercritical CO₂, and one is our slope through two measured rates. No barrier of a metal precursor, or on a nitride, was checked. As a rough test of energies, one molecule's ligand exchanges in r²SCAN+rVV10 released this share of a whole cycle's measured heat, which includes the film's condensation: 72% for Al₂O₃. These checks, and any counts of repeated searches, are from calculations in our DFT code, another code. On our DFT code's structures for 81 cases, VASP's barriers and energies differed from that code's by a mean 0.016 eV in r²SCAN+rVV10 (1.4% of their mean size), by 0.009 eV or less in HSE06-D3(BJ) and RPBE (under 1%), and by 0.031 eV in rev-vdW-DF2 (3%). In the 38 quickest of 64 cases that were repeated whole, r²SCAN+rVV10's values differed by a median 0.013 eV (1%). But three of those searches ended with another path or site, and had values up to fourfold, or 1.5 eV, apart. RPBE has no dispersion term, so can put a state that dispersion binds, as it does a large adsorbed molecule, far too high. The methods' agreement is therefore also counted without it. A value “on a cluster” is a hybrid's on the slab, corrected to the named method on a cluster that is cut from it, and so isn't independent of that hybrid's."}], "members": [{"member": "Si(100)-(2×1), with one H on each dimer atom", "r²SCAN+rVV10": 1.21, "HSE06-D3(BJ)": 0.66, "rev-vdW-DF2": 1.0, "RPBE": 2.47, "ωB97M-V on a cluster": 1.19}, {"member": "hydroxylated monoclinic HfO₂(-111), with 2.3 terminal OH and 2.3 bridging OH per nm²", "note": "Its value was withheld."}, {"member": "hydroxylated monoclinic ZrO₂(-111), with 4.5 bridging OH per nm²", "note": "Its own record lists a doubt. Its saddle is very loose, or another motion's.", "r²SCAN+rVV10": -1.94, "HSE06-D3(BJ)": -2.62, "rev-vdW-DF2": -1.69, "RPBE": 0.06}, {"member": "hydroxylated α-Al₂O₃(0001), with 15.3 bridging OH per nm²", "note": "Its value was withheld."}, {"member": "α-cristobalite SiO₂(101) with 4.9 single silanols per nm²", "note": "Its own record lists a doubt.", "r²SCAN+rVV10": -0.52, "HSE06-D3(BJ)": -0.8, "rev-vdW-DF2": -0.43, "RPBE": 1.06, "ωB97M-V on a cluster": -0.82}, {"member": "β-Si₃N₄(0001) with 6.0 NH₂ and 6.0 NH per nm²", "note": "Its own record lists a doubt. Its largest rise ends at a product far above its lowest.", "r²SCAN+rVV10": -0.52, "HSE06-D3(BJ)": -1.01, "rev-vdW-DF2": -0.41, "RPBE": 1.32}], "agreement": {"margin": 0.03, "all methods but RPBE and ωB97M-V on a cluster": {"on_each_member's_sign": {"agree": 4, "disagree": 0}, "on_each_pair's_order": {"agree": 5, "disagree": 0, "too_close_to_tell": 1}}, "all methods": {"on_each_member's_sign": {"agree": 1, "disagree": 3}, "on_each_pair's_order": {"agree": 5, "disagree": 1}}, "HSE06-D3(BJ) against r²SCAN+rVV10": {"on_each_member's_sign": {"agree": 4, "disagree": 0}, "on_each_pair's_order": {"agree": 5, "disagree": 0, "too_close_to_tell": 1}, "mean_difference": -0.5, "mean_absolute_difference_as_percent_of_the_mean_size": 47.7, "mean_absolute_difference_in_changes_between_members_as_percent_of_their_mean_size": 13.3}, "rev-vdW-DF2 against r²SCAN+rVV10": {"on_each_member's_sign": {"agree": 4, "disagree": 0}, "on_each_pair's_order": {"agree": 5, "disagree": 0, "too_close_to_tell": 1}, "mean_difference": 0.06, "mean_absolute_difference_as_percent_of_the_mean_size": 15.8, "mean_absolute_difference_in_changes_between_members_as_percent_of_their_mean_size": 14.8}, "RPBE against r²SCAN+rVV10": {"on_each_member's_sign": {"agree": 1, "disagree": 3}, "on_each_pair's_order": {"agree": 5, "disagree": 0, "too_close_to_tell": 1}, "mean_difference": 1.67, "mean_absolute_difference_as_percent_of_the_mean_size": 159.4, "mean_absolute_difference_in_changes_between_members_as_percent_of_their_mean_size": 26.2}, "ωB97M-V on a cluster against r²SCAN+rVV10": {"on_each_member's_sign": {"agree": 2, "disagree": 0}, "on_each_pair's_order": {"agree": 1, "disagree": 0}, "mean_difference": -0.16, "mean_absolute_difference_as_percent_of_the_mean_size": 18.5, "mean_absolute_difference_in_changes_between_members_as_percent_of_their_mean_size": 16.2}}}, {"quantity": "the adsorption energy, in eV", "methods_and_checks": [{"for": ["Si(100)-(2×1), with one H on each dimer atom"], "about": "Plane-wave PAW DFT on slabs in VASP 6.6.1, with no zero-point terms. A learned potential proposed the structures, r²SCAN+rVV10 converged them, and any other method is a single point on those. This sort of step hasn't been checked against measurements. Where 17 of our saddles' energies from the gas were set against experiments, mostly for small molecules on silicon and metals, r²SCAN+rVV10 was off by 0.38 eV on average (70% of their mean size), and too low in 16. On the same structures the error was 0.30 eV (55%) in rev-vdW-DF2, 0.28 eV (51%) in RPBE. These checks, and any counts of repeated searches, are from calculations in our DFT code, another code. On our DFT code's structures for 81 cases, VASP's barriers and energies differed from that code's by a mean 0.016 eV in r²SCAN+rVV10 (1.4% of their mean size), by 0.009 eV or less in HSE06-D3(BJ) and RPBE (under 1%), and by 0.031 eV in rev-vdW-DF2 (3%). In the 38 quickest of 64 cases that were repeated whole, r²SCAN+rVV10's values differed by a median 0.013 eV (1%). But three of those searches ended with another path or site, and had values up to fourfold, or 1.5 eV, apart. RPBE has no dispersion term, so can put a state that dispersion binds, as it does a large adsorbed molecule, far too high. The methods' agreement is therefore also counted without it. A value “on a cluster” is a hybrid's on the slab, corrected to the named method on a cluster that is cut from it, and so isn't independent of that hybrid's."}, {"for": ["hydroxylated monoclinic HfO₂(-111), with 2.3 terminal OH and 2.3 bridging OH per nm²", "hydroxylated monoclinic ZrO₂(-111), with 4.5 bridging OH per nm²", "hydroxylated α-Al₂O₃(0001), with 15.3 bridging OH per nm²", "β-Si₃N₄(0001) with 6.0 NH₂ and 6.0 NH per nm²"], "about": "Plane-wave PAW DFT on slabs in VASP 6.6.1, with no zero-point terms. A learned potential proposed the structures, r²SCAN+rVV10 converged them, and any other method is a single point on those. This sort of step missed our check against measurements. Against 4 measured apparent activation energies, of silanes with silica's OH and of water with Al–CH₃, with zero-point terms added, r²SCAN+rVV10 was off by 0.27 eV on average (31% of their mean size), and too low in 2. On the same structures the error was 0.26 eV (30%) in HSE06-D3(BJ), 0.28 eV (33%) in rev-vdW-DF2, 0.48 eV (56%) in RPBE. Of 5 differences over 0.3 eV between those cases, r²SCAN+rVV10 had the right sign in 3, and was off by 0.45 eV (55%) on average. One reference was measured in supercritical CO₂, and one is our slope through two measured rates. No barrier of a metal precursor, or on a nitride, was checked. As a rough test of energies, one molecule's ligand exchanges in r²SCAN+rVV10 released this share of a whole cycle's measured heat, which includes the film's condensation: 72% for Al₂O₃. These checks, and any counts of repeated searches, are from calculations in our DFT code, another code. On our DFT code's structures for 81 cases, VASP's barriers and energies differed from that code's by a mean 0.016 eV in r²SCAN+rVV10 (1.4% of their mean size), by 0.009 eV or less in HSE06-D3(BJ) and RPBE (under 1%), and by 0.031 eV in rev-vdW-DF2 (3%). In the 38 quickest of 64 cases that were repeated whole, r²SCAN+rVV10's values differed by a median 0.013 eV (1%). But three of those searches ended with another path or site, and had values up to fourfold, or 1.5 eV, apart. RPBE has no dispersion term, so can put a state that dispersion binds, as it does a large adsorbed molecule, far too high. The methods' agreement is therefore also counted without it."}, {"for": ["α-cristobalite SiO₂(101) with 4.9 single silanols per nm²"], "about": "Plane-wave PAW DFT on slabs in VASP 6.6.1, with no zero-point terms. A learned potential proposed the structures, r²SCAN+rVV10 converged them, and any other method is a single point on those. This sort of step missed our check against measurements. Against 4 measured apparent activation energies, of silanes with silica's OH and of water with Al–CH₃, with zero-point terms added, r²SCAN+rVV10 was off by 0.27 eV on average (31% of their mean size), and too low in 2. On the same structures the error was 0.26 eV (30%) in HSE06-D3(BJ), 0.28 eV (33%) in rev-vdW-DF2, 0.48 eV (56%) in RPBE. Of 5 differences over 0.3 eV between those cases, r²SCAN+rVV10 had the right sign in 3, and was off by 0.45 eV (55%) on average. One reference was measured in supercritical CO₂, and one is our slope through two measured rates. No barrier of a metal precursor, or on a nitride, was checked. As a rough test of energies, one molecule's ligand exchanges in r²SCAN+rVV10 released this share of a whole cycle's measured heat, which includes the film's condensation: 72% for Al₂O₃. These checks, and any counts of repeated searches, are from calculations in our DFT code, another code. On our DFT code's structures for 81 cases, VASP's barriers and energies differed from that code's by a mean 0.016 eV in r²SCAN+rVV10 (1.4% of their mean size), by 0.009 eV or less in HSE06-D3(BJ) and RPBE (under 1%), and by 0.031 eV in rev-vdW-DF2 (3%). In the 38 quickest of 64 cases that were repeated whole, r²SCAN+rVV10's values differed by a median 0.013 eV (1%). But three of those searches ended with another path or site, and had values up to fourfold, or 1.5 eV, apart. RPBE has no dispersion term, so can put a state that dispersion binds, as it does a large adsorbed molecule, far too high. The methods' agreement is therefore also counted without it. A value “on a cluster” is a hybrid's on the slab, corrected to the named method on a cluster that is cut from it, and so isn't independent of that hybrid's."}], "members": [{"member": "Si(100)-(2×1), with one H on each dimer atom", "r²SCAN+rVV10": -0.47, "HSE06-D3(BJ)": -0.83, "rev-vdW-DF2": -0.52, "RPBE": 0.36, "ωB97M-V on a cluster": -0.72}, {"member": "hydroxylated monoclinic HfO₂(-111), with 2.3 terminal OH and 2.3 bridging OH per nm²", "note": "Its own record lists a doubt. In its adsorbed state a bond of the surface's own has already changed. Its adsorbed state lies past the path's highest saddle, and isn't the one in which the gas first binds.", "r²SCAN+rVV10": -2.85, "HSE06-D3(BJ)": -3.58, "rev-vdW-DF2": -2.48, "RPBE": -0.18}, {"member": "hydroxylated monoclinic ZrO₂(-111), with 4.5 bridging OH per nm²", "note": "Its own record lists a doubt. In its adsorbed state a bond of the surface's own has already changed.", "r²SCAN+rVV10": -2.88, "HSE06-D3(BJ)": -3.79, "rev-vdW-DF2": -2.53, "RPBE": -0.75}, {"member": "hydroxylated α-Al₂O₃(0001), with 15.3 bridging OH per nm²", "note": "Its own record lists a doubt.", "r²SCAN+rVV10": -2.79, "HSE06-D3(BJ)": -3.46, "rev-vdW-DF2": -2.65, "RPBE": -0.51}, {"member": "α-cristobalite SiO₂(101) with 4.9 single silanols per nm²", "note": "Its own record lists a doubt.", "r²SCAN+rVV10": -1.04, "HSE06-D3(BJ)": -1.32, "rev-vdW-DF2": -0.93, "RPBE": 0.17, "ωB97M-V on a cluster": -1.33}, {"member": "β-Si₃N₄(0001) with 6.0 NH₂ and 6.0 NH per nm²", "note": "Its own record lists a doubt. In its adsorbed state a bond of the surface's own has already changed. Its largest rise ends at a product far above its lowest.", "r²SCAN+rVV10": -1.23, "HSE06-D3(BJ)": -1.74, "rev-vdW-DF2": -1.08, "RPBE": 0.38}], "agreement": {"margin": 0.03, "all methods but RPBE and ωB97M-V on a cluster": {"on_each_member's_sign": {"agree": 6, "disagree": 0}, "on_each_pair's_order": {"agree": 12, "disagree": 2, "too_close_to_tell": 1}}, "all methods": {"on_each_member's_sign": {"agree": 3, "disagree": 3}, "on_each_pair's_order": {"agree": 10, "disagree": 3, "too_close_to_tell": 2}}, "HSE06-D3(BJ) against r²SCAN+rVV10": {"on_each_member's_sign": {"agree": 6, "disagree": 0}, "on_each_pair's_order": {"agree": 14, "disagree": 0, "too_close_to_tell": 1}, "mean_difference": -0.577, "mean_absolute_difference_as_percent_of_the_mean_size": 30.7, "mean_absolute_difference_in_changes_between_members_as_percent_of_their_mean_size": 23.2}, "rev-vdW-DF2 against r²SCAN+rVV10": {"on_each_member's_sign": {"agree": 6, "disagree": 0}, "on_each_pair's_order": {"agree": 12, "disagree": 2, "too_close_to_tell": 1}, "mean_difference": 0.178, "mean_absolute_difference_as_percent_of_the_mean_size": 10.4, "mean_absolute_difference_in_changes_between_members_as_percent_of_their_mean_size": 14.9}, "RPBE against r²SCAN+rVV10": {"on_each_member's_sign": {"agree": 3, "disagree": 3}, "on_each_pair's_order": {"agree": 11, "disagree": 2, "too_close_to_tell": 2}, "mean_difference": 1.79, "mean_absolute_difference_as_percent_of_the_mean_size": 95.3, "mean_absolute_difference_in_changes_between_members_as_percent_of_their_mean_size": 67.9}, "ωB97M-V on a cluster against r²SCAN+rVV10": {"on_each_member's_sign": {"agree": 2, "disagree": 0}, "on_each_pair's_order": {"agree": 1, "disagree": 0}, "mean_difference": -0.27, "mean_absolute_difference_as_percent_of_the_mean_size": 35.8, "mean_absolute_difference_in_changes_between_members_as_percent_of_their_mean_size": 7.0}}}, {"quantity": "the reaction energy, in eV", "methods_and_checks": [{"for": ["Si(100)-(2×1), with one H on each dimer atom"], "about": "Plane-wave PAW DFT on slabs in VASP 6.6.1, with no zero-point terms. A learned potential proposed the structures, r²SCAN+rVV10 converged them, and any other method is a single point on those. This sort of step hasn't been checked against measurements. Where 17 of our saddles' energies from the gas were set against experiments, mostly for small molecules on silicon and metals, r²SCAN+rVV10 was off by 0.38 eV on average (70% of their mean size), and too low in 16. On the same structures the error was 0.30 eV (55%) in rev-vdW-DF2, 0.28 eV (51%) in RPBE. These checks, and any counts of repeated searches, are from calculations in our DFT code, another code. On our DFT code's structures for 81 cases, VASP's barriers and energies differed from that code's by a mean 0.016 eV in r²SCAN+rVV10 (1.4% of their mean size), by 0.009 eV or less in HSE06-D3(BJ) and RPBE (under 1%), and by 0.031 eV in rev-vdW-DF2 (3%). In the 38 quickest of 64 cases that were repeated whole, r²SCAN+rVV10's values differed by a median 0.013 eV (1%). But three of those searches ended with another path or site, and had values up to fourfold, or 1.5 eV, apart. RPBE has no dispersion term, so can put a state that dispersion binds, as it does a large adsorbed molecule, far too high. The methods' agreement is therefore also counted without it. A value “on a cluster” is a hybrid's on the slab, corrected to the named method on a cluster that is cut from it, and so isn't independent of that hybrid's."}, {"for": ["hydroxylated monoclinic HfO₂(-111), with 2.3 terminal OH and 2.3 bridging OH per nm²", "hydroxylated monoclinic ZrO₂(-111), with 4.5 bridging OH per nm²", "hydroxylated α-Al₂O₃(0001), with 15.3 bridging OH per nm²", "β-Si₃N₄(0001) with 6.0 NH₂ and 6.0 NH per nm²"], "about": "Plane-wave PAW DFT on slabs in VASP 6.6.1, with no zero-point terms. A learned potential proposed the structures, r²SCAN+rVV10 converged them, and any other method is a single point on those. This sort of step missed our check against measurements. Against 4 measured apparent activation energies, of silanes with silica's OH and of water with Al–CH₃, with zero-point terms added, r²SCAN+rVV10 was off by 0.27 eV on average (31% of their mean size), and too low in 2. On the same structures the error was 0.26 eV (30%) in HSE06-D3(BJ), 0.28 eV (33%) in rev-vdW-DF2, 0.48 eV (56%) in RPBE. Of 5 differences over 0.3 eV between those cases, r²SCAN+rVV10 had the right sign in 3, and was off by 0.45 eV (55%) on average. One reference was measured in supercritical CO₂, and one is our slope through two measured rates. No barrier of a metal precursor, or on a nitride, was checked. As a rough test of energies, one molecule's ligand exchanges in r²SCAN+rVV10 released this share of a whole cycle's measured heat, which includes the film's condensation: 72% for Al₂O₃. These checks, and any counts of repeated searches, are from calculations in our DFT code, another code. On our DFT code's structures for 81 cases, VASP's barriers and energies differed from that code's by a mean 0.016 eV in r²SCAN+rVV10 (1.4% of their mean size), by 0.009 eV or less in HSE06-D3(BJ) and RPBE (under 1%), and by 0.031 eV in rev-vdW-DF2 (3%). In the 38 quickest of 64 cases that were repeated whole, r²SCAN+rVV10's values differed by a median 0.013 eV (1%). But three of those searches ended with another path or site, and had values up to fourfold, or 1.5 eV, apart. RPBE has no dispersion term, so can put a state that dispersion binds, as it does a large adsorbed molecule, far too high. The methods' agreement is therefore also counted without it."}, {"for": ["α-cristobalite SiO₂(101) with 4.9 single silanols per nm²"], "about": "Plane-wave PAW DFT on slabs in VASP 6.6.1, with no zero-point terms. A learned potential proposed the structures, r²SCAN+rVV10 converged them, and any other method is a single point on those. This sort of step missed our check against measurements. Against 4 measured apparent activation energies, of silanes with silica's OH and of water with Al–CH₃, with zero-point terms added, r²SCAN+rVV10 was off by 0.27 eV on average (31% of their mean size), and too low in 2. On the same structures the error was 0.26 eV (30%) in HSE06-D3(BJ), 0.28 eV (33%) in rev-vdW-DF2, 0.48 eV (56%) in RPBE. Of 5 differences over 0.3 eV between those cases, r²SCAN+rVV10 had the right sign in 3, and was off by 0.45 eV (55%) on average. One reference was measured in supercritical CO₂, and one is our slope through two measured rates. No barrier of a metal precursor, or on a nitride, was checked. As a rough test of energies, one molecule's ligand exchanges in r²SCAN+rVV10 released this share of a whole cycle's measured heat, which includes the film's condensation: 72% for Al₂O₃. These checks, and any counts of repeated searches, are from calculations in our DFT code, another code. On our DFT code's structures for 81 cases, VASP's barriers and energies differed from that code's by a mean 0.016 eV in r²SCAN+rVV10 (1.4% of their mean size), by 0.009 eV or less in HSE06-D3(BJ) and RPBE (under 1%), and by 0.031 eV in rev-vdW-DF2 (3%). In the 38 quickest of 64 cases that were repeated whole, r²SCAN+rVV10's values differed by a median 0.013 eV (1%). But three of those searches ended with another path or site, and had values up to fourfold, or 1.5 eV, apart. RPBE has no dispersion term, so can put a state that dispersion binds, as it does a large adsorbed molecule, far too high. The methods' agreement is therefore also counted without it. A value “on a cluster” is a hybrid's on the slab, corrected to the named method on a cluster that is cut from it, and so isn't independent of that hybrid's."}], "members": [{"member": "Si(100)-(2×1), with one H on each dimer atom", "r²SCAN+rVV10": 1.24, "HSE06-D3(BJ)": 0.83, "rev-vdW-DF2": 1.12, "RPBE": 1.83, "ωB97M-V on a cluster": 1.01}, {"member": "hydroxylated monoclinic HfO₂(-111), with 2.3 terminal OH and 2.3 bridging OH per nm²", "note": "Its own record lists a doubt.", "r²SCAN+rVV10": -1.97, "HSE06-D3(BJ)": -2.46, "rev-vdW-DF2": -1.69, "RPBE": -0.2}, {"member": "hydroxylated monoclinic ZrO₂(-111), with 4.5 bridging OH per nm²", "note": "Its own record lists a doubt.", "r²SCAN+rVV10": -2.05, "HSE06-D3(BJ)": -2.71, "rev-vdW-DF2": -1.82, "RPBE": -0.26}, {"member": "hydroxylated α-Al₂O₃(0001), with 15.3 bridging OH per nm²", "note": "Its own record lists a doubt.", "r²SCAN+rVV10": -1.99, "HSE06-D3(BJ)": -2.47, "rev-vdW-DF2": -1.87, "RPBE": -0.51}, {"member": "α-cristobalite SiO₂(101) with 4.9 single silanols per nm²", "note": "Its own record lists a doubt.", "r²SCAN+rVV10": -0.67, "HSE06-D3(BJ)": -0.85, "rev-vdW-DF2": -0.59, "RPBE": 0.24}, {"member": "β-Si₃N₄(0001) with 6.0 NH₂ and 6.0 NH per nm²", "note": "Its own record lists a doubt. Its largest rise ends at a product far above its lowest.", "r²SCAN+rVV10": -0.97, "HSE06-D3(BJ)": -1.52, "rev-vdW-DF2": -0.88, "RPBE": 0.53}], "agreement": {"margin": 0.03, "all methods but RPBE and ωB97M-V on a cluster": {"on_each_member's_sign": {"agree": 6, "disagree": 0}, "on_each_pair's_order": {"agree": 13, "disagree": 1, "too_close_to_tell": 1}}, "all methods": {"on_each_member's_sign": {"agree": 4, "disagree": 2}, "on_each_pair's_order": {"agree": 12, "disagree": 2, "too_close_to_tell": 1}}, "HSE06-D3(BJ) against r²SCAN+rVV10": {"on_each_member's_sign": {"agree": 6, "disagree": 0}, "on_each_pair's_order": {"agree": 14, "disagree": 0, "too_close_to_tell": 1}, "mean_difference": -0.462, "mean_absolute_difference_as_percent_of_the_mean_size": 31.2, "mean_absolute_difference_in_changes_between_members_as_percent_of_their_mean_size": 13.2}, "rev-vdW-DF2 against r²SCAN+rVV10": {"on_each_member's_sign": {"agree": 6, "disagree": 0}, "on_each_pair's_order": {"agree": 13, "disagree": 1, "too_close_to_tell": 1}, "mean_difference": 0.113, "mean_absolute_difference_as_percent_of_the_mean_size": 10.3, "mean_absolute_difference_in_changes_between_members_as_percent_of_their_mean_size": 11.6}, "RPBE against r²SCAN+rVV10": {"on_each_member's_sign": {"agree": 4, "disagree": 2}, "on_each_pair's_order": {"agree": 12, "disagree": 2, "too_close_to_tell": 1}, "mean_difference": 1.34, "mean_absolute_difference_as_percent_of_the_mean_size": 90.4, "mean_absolute_difference_in_changes_between_members_as_percent_of_their_mean_size": 40.2}}}]}